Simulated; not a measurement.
{"subject": "A step of wet etching: the Si–H bond of SiH₂(GeH₃)–H, attacked in water by HF with H₃O⁺, with 3 further water molecules", "context": "The cluster is a free molecule that stands for one site of SiGe, with no lattice to hold it. The etchant is met in acidified HF. Clusters and etchants are crossed systematically, so this needn't be a workable etch, and one step's rate isn't a film's etch rate.", "cluster_smiles": "[GeH3][SiH2:1][H:2]", "etchant_smiles": "[FH:3].[OH3+]", "numbered_atoms": "1 is the centre, 2 leaves it, and 3 or an atom like it attacks. Protons on N, O, S and halogens are free to move, so the names are of the starting forms.", "total_charge": 1, "method": {"search": "A learned potential (OrbMol-v2), with a correction for the solvent that we fitted to DFT, searched at random for the complexes, intermediates and saddles, with protons passing directly or by way of the other molecules. It kept only paths on which the named etchant breaks the named bond, though a water may bind the centre too, and which leave the cluster's other bonds whole. So an attack by another of the molecules, on another bond or on a capping group may be faster. Most of that search ran on a quicker network that we taught to copy the potential, which then refined the lowest. All structures are closed shells, so no path by way of radicals, or of the solid's own electrons and holes, was searched.", "structures_and_vibrations": "B3LYP-D4 in PySCF, in a C-PCM continuum of water with SMD's radii (but at least 2 Å for metals), then converged the lowest candidates, followed each saddle downhill to both its ends by relaxations in short steps, and gave the vibrations, by differences of its forces. Its basis is def2-SVP on H to F, and def2-TZVP on heavier atoms without the main groups' f functions, with diffuse functions on N, chalcogens and halogens. Every structure, vibration and energy here is from DFT or beyond. ", "energies": "Final energies are single points by PySCF, in the def2-TZVPD basis with density fitting, in SMD's continuum of water at 25 °C, with SMD18's radii for Br and I and at least 2 Å for each metal. Elements past Kr have def2's scalar-relativistic core potentials, and there is no other relativity, no spin–orbit coupling and no counterpoise correction. The second continuum is C-PCM, with 1.2 times the van der Waals radii (1.32 Å for H, and at least 2.4 Å for metals) and no surface tensions. The values in a vacuum are on the same structures. There most ions with two or more negative charges don't bind their last electrons, which only the basis holds in. CCSD(T) is a composite estimate of its basis limit in a vacuum, with ωB97M-V's solvation energy added: Hartree–Fock in quadruple zeta, MP2's correlation extrapolated from triple and quadruple zeta (both by PySCF), and Psi4's DLPNO-CCSD(T) less its local MP2 in triple zeta, with its normal cut-offs, but for a tight one on pairs and looser ones on triples. The bases are jun-cc-pV(n+d)Z for H, B to F and Al to Cl, cc-pwCVnZ for the d block, and aug-cc-pwCVnZ less its highest diffuse shell for the heavier p block, with core potentials from Cu on. The d block's outer cores and the heavier p block's d shells are correlated, and other cores are frozen. On 14 small reactions of ours, the local approximation was 0.014 eV (0.6% of their mean size) from canonical CCSD(T) on average, and at most 0.04 eV (3%), and bound every complex a little too weakly.", "charges_and_bond_orders": "Charges, Wiberg's bond orders (both in intrinsic atomic orbitals) and frontier levels are ωB97M-V's in SMD. Atoms are numbered by their lines in that point's own structure, and angles are in degrees.", "free_energies": "A free energy adds to each method's energy the zero-point and thermal terms of a rigid rotor and harmonic oscillator, with Grimme's free-rotor entropy for soft modes, at 1 mol/L. Each state is the lowest arrangement that was found for it, with no symmetry number or entropy of conformers, so values are for one bond. Changes of conformer and of hydrogen bonds, the moves of protons away from an intermediate's centre or within the reactants' and products' complexes, and a metal's uptake of water are all taken to be fast.", "barriers_and_rates": "The barrier is the largest rise in free energy along the path, from the separate reactants, their complex, or any intermediate that is reached before that rise's top. B3LYP-D4, with estimated thermal terms, judges which minima off the path are so reached. But where such a minimum seemed deep enough to raise the barrier, and its way in lay within about 30 kJ/mol of that top, ωB97M-V at 25 °C settles it for all methods. Every method's barrier is along the path that is lowest by ωB97M-V, which needn't be its own lowest. Rates are Eyring's, with no tunnelling or recrossing. The continuum is that of pure water at 25 °C at every temperature, which is a rough stand-in for a hot or concentrated bath, and its own entropy is counted in the energy. Bringing molecules together costs a gas's entropy here, so a barrier from the separate reactants probably grows too fast with temperature, by roughly 15 kJ/mol in 100 K, and these rates give no reliable activation energy."}, "known_errors": "These calculations missed their check against measurements, in every method. On 31 measured rates of molecules in water, ωB97M-V's barriers are 13 kJ/mol (17%) off on average, which is over a hundredfold in rate. It orders 49 of 53 clearly different pairs of molecules' rates rightly, but its differences are about as far off as the measured ones are large. Against 19 etch rates of Si, Ge and their compounds, each taken as one site's barrier, it's 27 kJ/mol (30%) off, and orders only 16 of 21 clear pairs rightly, so it doesn't predict selectivities. Its 22 activation energies are 30 kJ/mol (51%) too low on average. No molecule tested an oxidation, fluoride's attack on Si, or any bond of Si or Ge but Si–O, and nothing tested HfO₂, ZrO₂, a low-k film or any III–V compound but AlN. For Si–Si and Si–H bonds, ωB97M-V's barriers are 4 kJ/mol (5%) off on average against five etch rates of silicon, in baths with no oxidant. In our own tests, three new searches in place of the one, with an earlier and less thorough way of following them up, moved 102 barriers by 4 kJ/mol (6%) on average, 13 of them by over 10, and by at most 26. Converging and vibrating the structures again in a triple-zeta basis on every atom moved 21 smaller cases' barriers by 1.2 kJ/mol (1.4%) on average, and by at most 4. The forces leave out the grid's response. Adding it, on a finer grid, moved 34 structures' free energies by 0.3 kJ/mol on average (0.4% of a typical barrier), and by at most 3.", "separate_reactants": {"about": "The zero of every level is the cluster alone at 1 mol/L, and the etchant together with its waters at 1 mol/L, each in the continuum. That leaves out the coming together of HF and H₃O⁺ from a dilute bath, whose free energy is +21 kJ/mol by ωB97M-V at 1 mol/L, from three waters round each.", "cluster": {"centre": "Si1", "centre's_charge": 0.43, "centre's_neighbours": [{"atoms": "Si1–H3", "group": "H, which leaves", "length_ang": 1.486, "bond_order": 0.96, "charge": -0.13}, {"atoms": "Si1–Ge2", "group": "GeH₃", "length_ang": 2.39, "bond_order": 1.01, "charge": 0.23, "angle_from_the_leaving_atom": 110}, {"atoms": "Si1–H4", "group": "H", "length_ang": 1.486, "bond_order": 0.96, "charge": -0.13, "angle_from_the_leaving_atom": 109}, {"atoms": "Si1–H5", "group": "H", "length_ang": 1.486, "bond_order": 0.96, "charge": -0.13, "angle_from_the_leaving_atom": 109}], "highest_filled_eV": -10.049, "lowest_empty_eV": 1.314}, "etchant_with_its_waters": {"molecules": "HF + H₃O⁺ + 3 H₂O", "highest_filled_eV": -12.274, "imaginary_modes_counted_as_real_per_cm": ["30i"]}}, "mechanism": "direct: no adduct of the new group was found to lie on the path", "lowest_path_found": [{"point": "the reactants' complex", "molecules": "GeSiH₆ + HF + H₃O⁺ + 3 H₂O", "free_energy_at_25_C_kJ_per_mol": {"ωB97M-V": 30.6, "PBE0-D3(BJ)": 27.7, "r²SCAN-D4": 30.4, "LC-ωPBE-D3(BJ)": 28.5, "CCSD(T)": 33.4, "ωB97M-V in C-PCM": 44.7}, "energy_without_thermal_terms_by_ωB97M-V_kJ_per_mol": -18.5, "centre": "Si2", "centre's_charge": 0.43, "centre's_neighbours": [{"atoms": "Si2–H3", "group": "H, which leaves", "length_ang": 1.483, "bond_order": 0.96, "charge": -0.14}, {"atoms": "Si2–Ge1", "group": "GeH₃", "length_ang": 2.39, "bond_order": 1.01, "charge": 0.22, "angle_from_the_leaving_atom": 111}, {"atoms": "Si2–H12", "group": "H", "length_ang": 1.486, "bond_order": 0.96, "charge": -0.13, "angle_from_the_leaving_atom": 109}, {"atoms": "Si2–H13", "group": "H", "length_ang": 1.487, "bond_order": 0.96, "charge": -0.13, "angle_from_the_leaving_atom": 109}]}, {"point": "saddle 1", "what": "Between the two ends of its descents, Si2–F4 forms, Si2–H3 breaks, H14 moves from F4 to O6, H19 moves from O6 to O7 and H23 moves from O8 to H3.", "unstable_mode_per_cm": "923i", "that_mode_mostly_changes": ["H3–H23", "O8–H23"], "free_energy_at_25_C_kJ_per_mol": {"ωB97M-V": 97.9, "PBE0-D3(BJ)": 94.3, "r²SCAN-D4": 86.5, "LC-ωPBE-D3(BJ)": 99.7, "CCSD(T)": 108.0, "ωB97M-V in C-PCM": 111.2}, "energy_without_thermal_terms_by_ωB97M-V_kJ_per_mol": 45.0, "centre": "Si2", "centre's_charge": 0.72, "centre's_neighbours": [{"atoms": "Si2–H3", "group": "H, which leaves", "length_ang": 1.698, "bond_order": 0.46, "charge": -0.26}, {"atoms": "Si2–Ge1", "group": "GeH₃", "length_ang": 2.392, "bond_order": 0.97, "charge": 0.18, "angle_from_the_leaving_atom": 87}, {"atoms": "Si2–F4", "group": "F", "length_ang": 1.806, "bond_order": 0.36, "charge": -0.62, "hydrogen_bonds_accepted": 1, "angle_from_the_leaving_atom": 178}, {"atoms": "Si2–H12", "group": "H", "length_ang": 1.482, "bond_order": 0.92, "charge": -0.17, "angle_from_the_leaving_atom": 89}, {"atoms": "Si2–H13", "group": "H", "length_ang": 1.482, "bond_order": 0.92, "charge": -0.15, "angle_from_the_leaving_atom": 86}], "other_changing_bonds": [{"atoms": "H3–H23", "length_ang": 1.057, "bond_order": 0.32}, {"atoms": "O6–H19", "length_ang": 1.1, "bond_order": 0.54}, {"atoms": "O7–H19", "length_ang": 1.356, "bond_order": 0.3}, {"atoms": "O8–H23", "length_ang": 1.175, "bond_order": 0.47}]}, {"point": "the products' complex", "molecules": "GeSiH₅F + H₃O⁺ + H₂ + 3 H₂O", "free_energy_at_25_C_kJ_per_mol": {"ωB97M-V": -48.0, "PBE0-D3(BJ)": -31.2, "r²SCAN-D4": -37.5, "LC-ωPBE-D3(BJ)": -40.6, "CCSD(T)": -47.9, "ωB97M-V in C-PCM": -40.2}, "energy_without_thermal_terms_by_ωB97M-V_kJ_per_mol": -79.9, "centre": "Si2", "centre's_charge": 0.94, "centre's_neighbours": [{"atoms": "Si2–H3", "group": "H₂, which leaves", "length_ang": 3.866, "bond_order": 0, "charge": -0.01}, {"atoms": "Si2–Ge1", "group": "GeH₃", "length_ang": 2.392, "bond_order": 0.97, "charge": 0.19}, {"atoms": "Si2–F4", "group": "F", "length_ang": 1.654, "bond_order": 0.57, "charge": -0.61, "hydrogen_bonds_accepted": 0}, {"atoms": "Si2–H12", "group": "H", "length_ang": 1.479, "bond_order": 0.92, "charge": -0.16}, {"atoms": "Si2–H13", "group": "H", "length_ang": 1.477, "bond_order": 0.92, "charge": -0.16}]}], "barrier": {"at_25_C_kJ_per_mol": {"ωB97M-V": 97.9, "PBE0-D3(BJ)": 94.3, "r²SCAN-D4": 86.5, "LC-ωPBE-D3(BJ)": 99.7, "CCSD(T)": 108.0, "ωB97M-V in C-PCM": 111.2}, "range_over_the_methods_kJ_per_mol": 24.7, "that_range_as_percent_of_ωB97M-V's_barrier": 25, "by_ωB97M-V_it_runs": "from the separate reactants to saddle 1", "its_parts_by_ωB97M-V_kJ_per_mol": {"energy_in_a_vacuum": 55.7, "the_continuum": -10.7, "zero_point_energy": 3.5, "thermal_enthalpy": 0.1, "minus_T_times_entropy": 49.4}, "the_same_rise_by_the_structures'_B3LYP-D4_kJ_per_mol": 111.1}, "rates": [{"celsius": 25, "barrier_by_ωB97M-V_kJ_per_mol": 97.9, "log10_of_the_rate_per_second_with_1_mol_per_L_of_etchant_with_its_parts_together": {"ωB97M-V": -4.4, "PBE0-D3(BJ)": -3.7, "r²SCAN-D4": -2.4, "LC-ωPBE-D3(BJ)": -4.7, "CCSD(T)": -6.1, "ωB97M-V in C-PCM": -6.7}}, {"celsius": 80, "barrier_by_ωB97M-V_kJ_per_mol": 107.5, "log10_of_the_rate_per_second_with_1_mol_per_L_of_etchant_with_its_parts_together": {"ωB97M-V": -3.0, "PBE0-D3(BJ)": -2.5, "r²SCAN-D4": -1.3, "LC-ωPBE-D3(BJ)": -3.3, "CCSD(T)": -4.5, "ωB97M-V in C-PCM": -5.0}}], "net_reaction": {"about": "That bond's reaction with the neutral reagent, between separate molecules in the continuum with no explicit water, each at 1 mol/L but for water, which is pure. Against eight measured equilibria, ωB97M-V's net reactions are 28 kJ/mol (109%) too favourable for the four in which HF replaces a borate's OH, and 6 (47%) off on average for the rest. Against the NBS tables (Wagman et al., J. Phys. Chem. Ref. Data 11, Suppl. 2, 1982), ωB97M-V in SMD hydrates a lone HF 14 kJ/mol (43%) too weakly, and a water 4 kJ/mol (16%) too strongly, which by itself makes the side with HF too high.", "smiles": "F + [SiH3][GeH3] >> F[SiH2][GeH3] + [H][H]", "free_energy_at_25_C_kJ_per_mol": {"ωB97M-V": -81.6, "PBE0-D3(BJ)": -72.0, "r²SCAN-D4": -86.2, "LC-ωPBE-D3(BJ)": -76.4, "CCSD(T)": -80.3, "ωB97M-V in C-PCM": -85.2}, "energy_without_thermal_terms_by_ωB97M-V_kJ_per_mol": -78.8}, "other_saddles_or_held_points": {"about": "These are the structures' own B3LYP-D4 energies, with no thermal terms, above the reactants' complex. None is on the paths above.", "list": [{"between": ["the reactants' complex", "an adduct"], "is_a_saddle": true, "energy_kJ_per_mol": 67.1, "changing_bonds_ang": ["Si–F 2.11", "F–H 1.41", "O–H 1.48", "O–H 1.04", "O–H 1.05"]}]}, "starts_in_the_search": 9714, "series": ["Si–H, with H or GeH₃ on the centre, in which what changes is the number of GeH₃ groups on the centre", "Si(GeH₃)–H, with H or OH on the centre, in which what changes is the number of OH groups on the centre", "Si(GeH₃)–H, with H or F on the centre, in which what changes is the number of F groups on the centre", "SiH₂(GeH₃)–H with each etchant"], "structures_ang": {"the separate cluster": ["Si -0.064 -1.006 -0.659", "Ge 0.063 0.990 0.649", "H -1.444 -1.201 -1.174", "H 0.865 -0.924 -1.816", "H 0.305 -2.189 0.162", "H -0.323 2.220 -0.197", "H 1.495 1.201 1.182", "H -0.896 0.911 1.854"], "the reactants' complex": ["Ge 1.739 0.651 -2.318", "Si -0.640 0.567 -2.101", "H -1.027 -0.238 -0.917", "F -2.573 -0.524 1.925", "O -1.266 -2.354 1.191", "O 1.259 -1.480 0.860", "O 1.033 1.155 1.459", "O -1.339 1.691 1.703", "H 2.349 -0.748 -2.086", "H 2.358 1.618 -1.287", "H 2.148 1.130 -3.726", "H -1.243 -0.051 -3.311", "H -1.194 1.938 -1.944", "H -1.982 -1.357 1.576", "H -0.326 -2.060 1.034", "H -1.852 0.823 1.773", "H -1.593 -2.683 0.337", "H 1.889 -1.941 1.440", "H 1.602 -1.610 -0.041", "H 1.146 0.196 1.221", "H 1.445 1.657 0.736", "H -1.668 2.161 0.916", "H -0.264 1.456 1.559"], "saddle 1": ["Ge 0.859 1.848 -0.829", "Si 0.722 -0.381 -1.687", "H -0.753 0.077 -2.392", "F 2.299 -0.909 -0.982", "O -1.998 -0.733 1.197", "O 2.365 -1.095 1.559", "O 0.363 0.061 2.384", "O -2.623 0.210 -1.182", "H 0.920 2.865 -1.991", "H 2.090 2.094 0.073", "H -0.400 2.192 -0.001", "H -0.006 -1.430 -0.935", "H 1.172 -0.675 -3.068", "H 2.401 -1.030 0.552", "H -2.703 -0.561 1.845", "H -3.282 -0.378 -1.593", "H -1.952 -1.703 1.132", "H 3.156 -0.649 1.912", "H 1.471 -0.564 1.915", "H 0.434 1.019 2.239", "H -0.468 -0.220 1.923", "H -2.431 -0.159 -0.258", "H -1.637 0.122 -1.815"], "the products' complex": ["Ge 0.134 -1.897 1.178", "Si -1.136 -0.104 2.122", "H -0.543 3.173 0.158", "F -0.763 -0.136 3.734", "O 0.483 0.656 -1.622", "O 2.023 1.484 0.259", "O -1.835 0.214 -0.543", "O 1.434 -1.581 -2.463", "H -0.462 -2.388 -0.154", "H 1.595 -1.469 0.933", "H 0.145 -3.078 2.172", "H -2.601 -0.306 2.094", "H -0.746 1.257 1.703", "H -0.454 3.752 -0.329", "H 1.093 0.981 -0.863", "H 0.849 -0.237 -1.967", "H -0.439 0.485 -1.229", "H 2.188 0.749 0.873", "H 1.551 2.149 0.787", "H -2.288 -0.563 -0.909", "H -2.463 0.949 -0.642", "H 1.168 -1.792 -3.373", "H 1.069 -2.299 -1.919"]}, "run_times": ["search by a learned potential (OrbMol-v2) plus a model of solvation, 2 runs (15 to 23 atoms): 392 to 1,312 s each on 16 vCPUs (AMD EPYC).", "convergence of saddles, with the descents to their ends, by B3LYP-D4 in C-PCM water, in PySCF, 3 runs (23 atoms): 363 to 967 s each on 8 vCPUs (AMD EPYC, Intel Xeon).", "relaxation of the lowest candidates by B3LYP-D4 in C-PCM water, in PySCF, 2 runs (23 atoms): 474 to 475 s each on 8 vCPUs (AMD EPYC, Intel Xeon).", "vibrations by B3LYP-D4 in C-PCM water, in PySCF, 3 runs (23 atoms): 523 to 710 s each on 16 vCPUs (Intel Xeon).", "search by a learned potential (OrbMol-v2) plus a model of solvation, 4 runs (2 to 8 atoms): 11 to 27 s each on 4 vCPUs (AMD EPYC).", "relaxation of the lowest candidates by B3LYP-D4 in C-PCM water, in PySCF, 5 runs (2 to 15 atoms): 12 to 165 s each on 4 vCPUs (AMD EPYC, Intel Xeon).", "vibrations by B3LYP-D4 in C-PCM water, in PySCF, 5 runs (2 to 15 atoms): 4 to 311 s each on 4 vCPUs (AMD EPYC).", "def2-TZVPD single points in PySCF, in four functionals in SMD water, and in ωB97M-V also in C-PCM and a vacuum, 8 runs (2 to 23 atoms): 5 to 602 s each on 4 vCPUs (AMD EPYC, Intel Xeon)."]}